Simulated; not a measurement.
{"formula": "AlRhCl6", "space_group": "C2", "property": "Bader charges", "method": {"name": "r²SCAN+rVV10, with Bader's analysis of the density", "program": "our DFT code", "known_error": "In our tests on over 100 crystals, our DFT code's and VASP's mean charges of an element differed by 0.01 e in the median, and by about 0.3 e at most, in perchlorates, where our DFT code's match a calculation with all the electrons."}, "notes": ["A Bader charge is not an oxidation state: in a salt it's usually smaller, and in an alloy it also counts how the atoms share the space.", "Our own script averages the atoms' charges, and gives any maximum of the density on a bond between two like atoms of a non-metal or metalloid to those atoms.", "The remaining notes are on the crystal's structure and ground state.", "In our tests on compounds of Rh, Ir, Pd, Pt or Au with oxygen or a halogen, the gap in r²SCAN+rVV10 was typically 30 to 50% narrower than HSE06's, which may itself be too wide."], "values": {"mean_charges_e": {"Al": 2.46, "Rh": 1.01, "Cl": -0.58}, "mean_basin_volumes_Å3": {"Al": 4.1, "Rh": 13.1, "Cl": 26.4}}, "structure": {"cell": {"a": 5.937, "b": 10.276, "c": 6.058, "beta": 108.34}, "sites": [["Al", "2a", 0, 0, 0], ["Rh", "2a", 0, 0.3333, 0], ["Cl", "4c", 0.2197, 0.1652, 0.2311], ["Cl", "4c", 0.2483, 0.991, 0.7711], ["Cl", "4c", 0.248, 0.8439, 0.2292]], "relaxed_in": "r²SCAN+rVV10", "starting_structure": "a calculated one from the Open Quantum Materials Database"}, "ground_state": {"method": "r²SCAN+rVV10", "program": "our DFT code", "energy_above_hull_meV_per_atom": 0, "magnetic_order": "none"}, "run_times": {"this_property": ["Our DFT code, r²SCAN+rVV10 single point with Bader charges (8 atoms, 240 k-points): 37 s on 4 vCPUs (Intel Xeon)."]}}